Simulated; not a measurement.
{"formula": "LiLa2AsO6", "space_group": "C2/m", "property": "refractive index and optical absorption", "method": {"name": "r²SCAN by independent particles, moved to HSE06's gap, without excitons, local fields, phonons or spin–orbit coupling", "program": "dft", "known_error": "In our tests on 54 crystals with direct gaps over 1.2 eV, it missed the refractive index measured below the gap by 3% on average, while Abbe numbers were about a quarter too high, and absorption near the edge was often only half the measured."}, "notes": ["r²SCAN misplaces the f levels of La, so the transitions from or to them are unreliable.", "Coordinates of k are in the reciprocal axes of the conventional cell.", "The remaining notes are on the crystal's structure and ground state.", "The gap in r²SCAN is typically 20 to 30% too narrow, by our tests."], "structure": {"cell": {"a": 9.417, "b": 5.419, "c": 5.487, "beta": 125.41}, "sites": [["Li", "2a", 0, 0, 0], ["La", "4i", 0.2501, 0, 0.7477], ["As", "2d", 0, 0.5, 0.5], ["O", "4i", 0.2648, 0, 0.2065], ["O", "8j", 0.0307, 0.2623, 0.2972]], "relaxed_in": "r²SCAN", "starting_structure": "a calculated one from the Alexandria database"}, "values": {"refractive_index_at_long_wavelengths": 2.04, "electronic_permittivity": 4.15, "refractive_index_at_589_nm": 2.07, "refractive_index_at_589_nm_by_polarisation": {"perpendicular to the bc plane": 2.06, "along b": 2.07, "along c": 2.09}, "birefringence_at_long_wavelengths": 0.029, "birefringence_at_589_nm": 0.031, "abbe_number": 44, "onset_of_direct_absorption_at_1_per_μm_eV": 5.91, "onset_above_band_gap_eV": 0.54, "onset_of_direct_absorption_at_10_per_μm_eV": 6.15, "direct_absorption_at_589_nm_per_μm": 0, "efficiency_of_an_ideal_solar_cell_0.5_μm_thick_by_direct_absorption_percent": 0.0}, "ground_state": {"method": "r²SCAN", "program": "dft", "energy_above_hull_meV_per_atom": 2, "magnetic_order": "none"}, "notes_on_the_results": {"notes": ["Every transition is moved up by 0.98 eV, which makes the least direct gap 5.61 eV, as in HSE06. The band gap in HSE06 is 5.37 eV, and without phonons nothing is absorbed between the two.", "The transition across r²SCAN's least direct gap, at a point near k = (0.08, 0, −0.04), is weak: its Kane energy 2|p|²/m is 0.01 eV, as a mean over polarisations. The first transition at that point whose mean Kane energy is 1 eV or more lies 0.55 eV higher.", "Direct absorption that is under 1 per μm, but can still matter in a thick piece, begins at the least direct gap of 5.61 eV.", "Some polarisation reaches 1 per μm at 5.77 eV, and at 5.96 eV all of them do, a spread of 0.19 eV. The first polarisation lies at 3° from a and the last nearly perpendicular to the ab plane, 89° apart.", "Up to 13 eV, the mean ε₂, smoothed by 0.1 eV, has peaks of 4.7 at 7.3 eV and 7.1 at 9.1 eV.", "The onsets share the error of HSE06's gap. In our tests on crystals other than halides to which it gave 4 to 6 eV, HSE06 missed 14 measured band gaps by 0.4 eV on average, nearly always too narrow, and 28 edges of absorption by as much, either way.", "The remaining notes are on the crystal's structure and ground state.", "The crystal's relaxation began in space group P2_1/c with 20 atoms in the primitive cell, and ended within 0.03 Å of the higher symmetry of space group C2/m."]}, "run_times": {"this_property": ["HSE06 single point with band energies (10 atoms, 48 k-points, bands at 4 k-points): 12 s on 16 vCPUs (Intel Xeon).", "r²SCAN single point with independent-particle optics (10 atoms, 5×5×5 k-mesh, 89 bands, k·p interpolation between the k-points): 51 s on 4 vCPUs (Intel Xeon).", "r²SCAN single point with independent-particle optics (10 atoms, 5×5×5 k-mesh, 1 k-point for the optics, 42 empty bands): 17 s on 4 vCPUs (Intel Xeon).", "Together these used 7.7 vCPU-minutes."]}}